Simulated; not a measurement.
{"formula": "NaNbO3", "space_group": "Pbcm", "property": "relaxed structure and ground state", "method": {"name": "PBEsol", "program": "VASP 6.6.1", "in_general": "The crystal is relaxed with density functional theory in VASP, a plane-wave PAW code, using PBEsol, a GGA functional, with spin. DFT starts from a learned potential's guess (PET-MAD or PET-OMat) where that lies near the starting structure, and from the starting structure too where the guess goes far. A few collinear magnetic orders are tried wherever a moment survives, and the relaxation keeps the starting symmetry unless such an order lowers it. All this is at 0 K, for perfectly ordered crystals, without zero-point energy, spin–orbit coupling, a Hubbard U or long-range dispersion forces. VASP gives the energies, forces and stresses, and our own optimiser moves the atoms and the cell, with the stress corrected for the finite cutoff."}, "values": {"volume_Å3_per_atom": 11.85, "density_g_per_cm3": 4.59, "formation_energy_eV_per_atom": -2.564, "band_gap_eV": 2.33, "least_direct_gap_eV": 2.33, "magnetic_order": "none"}, "structure": {"cell": {"a": 5.5, "b": 5.566, "c": 15.488}, "sites": [["Na", "4c", 0.257, 0.25, 0], ["Na", "4d", 0.2587, 0.2081, 0.25], ["Nb", "8e", 0.2447, 0.7267, 0.1252], ["O", "4c", 0.6868, 0.25, 0], ["O", "4d", 0.1857, 0.7721, 0.25], ["O", "8e", 0.0394, 0.0418, 0.109], ["O", "8e", 0.4616, 0.0322, 0.6416]], "relaxed_in": "PBEsol", "starting_structure": "a measured one from the Crystallography Open Database", "before_relaxation": {"space_group": "Pbcm", "cell": {"a": 5.501, "b": 5.562, "c": 15.537}, "sites": [["Na", "4c", 0.229, 0.25, 0], ["Na", "4d", 0.229, 0.217, 0.25], ["Nb", "8e", 0.2531, 0.7344, 0.1251], ["O", "4c", 0.678, 0.25, 0], ["O", "4d", 0.213, 0.778, 0.25], ["O", "8e", 0.035, 0.022, 0.113], ["O", "8e", 0.477, 0.051, 0.651]]}}, "measured": ["Measured at an unlisted temperature: a = 5.501 Å, b = 5.562 Å and c = 15.537 Å (Mishchuk et al., Inorganic Materials, 2004; COD 9014348). The relaxed volume is 0.3% smaller. In the measured cell, the relaxed fractional coordinates put every atom within 0.20 Å of its measured place."], "notes_on_the_results": {"notes": ["Relaxed NaNbO₃: space group Pbcm, 40 atoms in the primitive cell, 11.85 Å³ per atom, 4.59 g/cm³", "Neighbours: Na1 has 9 O (3 at 2.36 to 2.37 and 6 at 2.75 to 2.85 Å) [3 more O at 3.11 to 3.14 Å]. Na2 has 10 O (8 at 2.46 to 2.66 and 2 at 3.08 to 3.16 Å) [2 more O at 3.30 Å]. Nb has 6 O at 1.89 to 2.12 Å [NbO₆ octahedron, uneven bonds, angles 84 to 97°]. O1 and O3 have 2 Nb at 1.89 to 2.10 Å (152 to 158° apart) and 3 Na (1 at 2.36 to 2.37 and 2 at 2.66 to 2.85 Å). O2 has 2 Nb at 1.98 Å (156° apart) and 4 Na (2 at 2.46 to 2.47 and 2 at 3.08 to 3.16 Å). O4 has 2 Nb at 1.89 and 2.12 Å (162° apart) and 3 Na (1 at 2.48, 1 at 2.64 and 1 at 2.75 Å). The shortest Na–Nb distance is 3.29 Å, Na–Na 3.85 Å and Nb–Nb 3.87 Å.", "DFT ends in this structure both from the starting structure and from a learned potential's guess.", "Formation energy: −2.564 eV per atom, from bcc Na (space group Im-3m), bcc Nb (space group Im-3m) and O₂ molecules.", "Magnetism: no moments survive from a start with parallel spins.", "Band gap (PBEsol): 2.33 eV, direct, at Γ. The valence bands are as high at the zone-boundary point k = (0.5, 0.5, 0), to within 0.01 eV. Here k is in the reciprocal axes of the conventional cell."]}, "run_times": {"this_calculation": ["The learned potential PET-MAD, first guess at the structure, which DFT may not use (40 atoms): 10 s on 4 vCPUs (AMD EPYC).", "VASP, PBEsol single point, 3 runs (40 atoms): from 3.0 min to 12 min (both of those: 12 k-points, spin-polarised, light settings) on 32 vCPUs (AMD EPYC), summing to 20 min.", "The learned potential PET-OMat, finite-difference Hessian to precondition DFT's relaxation, 2 runs (40 atoms): 16 to 18 s each on 4 vCPUs (AMD EPYC).", "VASP, PBEsol relaxation, 2 runs (40 atoms): 8.1 min (12 k-points, 5 steps) and 9.3 min (9 k-points, 8 steps) on 32 vCPUs.", "VASP, PBEsol single point with band energies (40 atoms, 18 k-points, bands at 95 k-points): 15 min on 32 vCPUs (AMD EPYC).", "Together these used 28 vCPU-hours."]}}